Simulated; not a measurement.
{"formula": "SrPtBi2", "space_group": "Cmmm", "property": "optical response and colour of a metal", "method": {"name": "r²SCAN+rVV10", "program": "dft", "known_error": "In our tests on 21 metals, its reflectance near 633 nm missed the measured one by 4 percentage points in the median, but by 19 to 28 in copper, TiN and AuAl₂, and in an earlier test by 38 in VN."}, "notes": ["The spectrum is that of independent particles, without local fields or spin–orbit coupling. The free electrons' damping isn't calculated, but taken as 0.1 eV. The transitions between bands are smeared by 0.1 eV, and their lifetimes, which would smooth peaks and dips, are left out.", "A reflectance is a flat surface's at normal incidence, and the colour is that of its mirror reflection in daylight. They and ε are means over polarisations. The film is free-standing and has that mean ε, and the sunlight is AM1.5G. The sphere is far smaller than the wavelength, and a value for a range is a mean over photon energy.", "The lowest plasmon is taken as the first energy at which ε₁ rises through zero with an ε₂ under 2, or under 5 if that zero is sharp. The strongest peak of energy loss can lie far higher. Over 8 eV ε₁ often grazes zero, so the plasmon can be many eV wide, and another zero could have counted. Its energy hasn't been tested against measurement."], "structure": {"cell": {"a": 6.211, "b": 8.712, "c": 4.322}, "sites": [["Sr", "2a", 0, 0, 0], ["Pt", "2b", 0.5, 0, 0], ["Bi", "4j", 0, 0.3046, 0.5]], "relaxed_in": "r²SCAN+rVV10", "starting_structure": "a calculated one from the Alexandria database"}, "values": {"unscreened_plasma_energy_of_free_electrons_eV": 3.04, "least_unscreened_plasma_energy_over_polarisations_eV": 2.68, "polarisation_of_plasmon_and_onset": "along a", "lowest_plasmon_eV": 10.4, "interband_onset_eV": null, "reflectance_percent": {"450 nm": 42, "550 nm": 47, "633 nm": 50, "650 nm": 50}, "permittivity_at_633_nm": {"ε1": 2.8, "ε2": 15}, "interband_ε2": {"0.5 eV": 28, "0.75 eV": 25, "1 eV": 42, "1.25 eV": 28, "1.5 eV": 18, "2 eV": 15, "3 eV": 11, "5 eV": 7.8}, "colour_CIELAB": {"L*": 74, "a*": -1, "b*": 4, "C*": 5}, "sunlight_absorbed_by_an_opaque_piece_percent": 47, "daylight_through_a_10_nm_film_percent": 30, "width_of_hyperbolic_range_eV": 0.0, "absorption_of_a_small_sphere_in_water_um2_per_um3": {"400 to 700 nm": 19, "700 to 1350 nm": 5.4}, "mean_interband_ε2_from_800_to_2500_nm": 29}, "ground_state": {"method": "r²SCAN+rVV10", "program": "dft", "energy_above_hull_meV_per_atom": 41, "magnetic_order": "none"}, "notes_on_the_results": {"notes": ["The free electrons' plasma energy is 3.04 eV (3.6 along a, 2.8 along b and 2.7 along c). The plasmon is given for light polarised along a, where the crystal conducts best. That polarisation's ε₁ first rises through zero at 2.78 eV, but with an ε₂ of 6.4 that is too damped to count as a plasmon. The lowest zero that is sharp, or has little loss, is the plasmon at 10.40 eV.", "Up to 8 eV, the mean ε₂ of the transitions between bands has local peaks of 43 at 1.0 eV and 13 at 4.4 eV. For light polarised along a, the ε₂ of the transitions between bands is already over 1 at 0.3 eV, the lowest energy that is looked at, so no onset is given. A clear window, in which it stays under 1 just above the plasmon, is looked for only where the plasmon lies under 5 eV.", "At 633 nm, by axis, ε is −4.1 + 8.9i along a, 9.2 + 18i along b and 3.2 + 18i along c. Depending on the polarisation, it reflects 52% along a, 47% along b and 50% along c, a contrast of 5 points.", "The absorption of a small sphere of it in water has no strong, clear peak between 0.5 and 5 eV, but rises to 66 μm² per μm³ by 5 eV. The sphere's plasmon needs ε₁ near −3.5 and a small ε₂.", "From 0.44 eV to 2.87 eV, ε₁ is negative for one polarisation and positive for another, and that is the widest of several such stretches. But to count as hyperbolic it has to be larger in size than ε₂ in both, and no such range is 0.05 eV wide. Within that stretch it comes nearest at 1.80 eV, where ε is −6.5 + 10i along a, 9.9 + 15i along b and 3.0 + 20i along c.", "The remaining notes are on the crystal's structure and ground state.", "Another structure of this formula, one from OQMD in space group Pnma, lies 28 meV per atom below the crystal.", "Spin–orbit coupling takes the ground state's density of states at the Fermi level from 0.17 to 0.21 per eV per atom."]}, "run_times": {"this_property": ["r²SCAN+rVV10 single point with independent-particle optics (4 atoms, 490 k-points, 245-point k-mesh for the optics, 73 bands, k·p interpolation between the k-points): 41 s on 4 vCPUs (AMD EPYC)."]}}